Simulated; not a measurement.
{"formula": "MoGaAl4", "space_group": "Cmc2_1", "property": "electric field gradients and quadrupole couplings", "method": {"name": "r²SCAN", "program": "dft", "known_error": "In our tests on 74 crystals, 83 quadrupole couplings of various elements lay typically 10% from the measured ones, and within 25% four times in five, though small ones can be far off."}, "notes": ["The gradients are for atoms at rest. Vzz is the tensor's principal value of largest size. A coupling is the size of eQVzz/h, for the isotope's tabulated quadrupole moment Q (Stone, IAEA, INDC(NDS)-0833, 2021). A site's number counts its element's sites in the structure's order."], "caution": "Some of these results are doubtful; see the notes after them.", "values": {"sites": {"Mo": {"Vzz_1e21_V_per_m2": 7.11, "asymmetry": 0.76, "isotope": "95Mo", "quadrupole_coupling_size_MHz": 3.78, "highest_NQR_line_MHz": 1.04}, "Ga": {"Vzz_1e21_V_per_m2": -2.97, "asymmetry": 0.96, "isotope": "69Ga", "quadrupole_coupling_size_MHz": 12.3, "highest_NQR_line_MHz": 7.02}, "Al1": {"Vzz_1e21_V_per_m2": -3.18, "asymmetry": 0.48, "Vzz_axis": "towards a neighbouring Mo", "isotope": "27Al", "quadrupole_coupling_size_MHz": 11.3, "highest_NQR_line_MHz": 3.25}, "Al2": {"Vzz_1e21_V_per_m2": 2.78, "asymmetry": 0.31, "Vzz_axis": "at 42° to its shortest bond (to Ga)", "isotope": "27Al", "quadrupole_coupling_size_MHz": 9.86, "highest_NQR_line_MHz": 2.9}, "Al3": {"Vzz_1e21_V_per_m2": -1.53, "asymmetry": 0.46, "Vzz_axis": "at 42° to its shortest bond (to Al)", "isotope": "27Al", "quadrupole_coupling_size_MHz": 5.44, "highest_NQR_line_MHz": 1.57}, "Al4": {"Vzz_1e21_V_per_m2": 1.16, "asymmetry": 0.16, "Vzz_axis": "at 43° to its shortest bond (to Al)", "isotope": "27Al", "quadrupole_coupling_size_MHz": 4.12, "highest_NQR_line_MHz": 1.23}}}, "structure": {"cell": {"a": 3.621, "b": 12.563, "c": 8.072}, "sites": [["Mo", "4a", 0, 0.156, 0], ["Ga", "4a", 0, 0.3341, 0.2478], ["Al", "4a", 0, 0.0038, 0.2587], ["Al", "4a", 0, 0.1839, 0.5028], ["Al", "4a", 0, 0.3313, 0.7551], ["Al", "4a", 0, 0.496, 0.0057]], "relaxed_in": "r²SCAN", "starting_structure": "a calculated one from the Alexandria database"}, "ground_state": {"method": "r²SCAN", "program": "dft", "energy_above_hull_meV_per_atom": 104, "magnetic_order": "none"}, "notes_on_the_results": {"notes": ["By Löwdin's projections, Al1's p orbital along the axis of Vzz holds 0.79 electrons, and the two across it 0.64 each on average; Al2's p orbital along the axis of Vzz holds 0.55 electrons, and the two across it 0.69 each on average; Al3's p orbital along the axis of Vzz holds 0.78 electrons, and the two across it 0.68 each on average. These counts move charge from anions to cations, so they compare only between sites with like neighbours, and to about 0.03 electron. In our tests an imbalance of under 0.2 electron followed the gradient poorly.", "At Mo and Ga, a coarser mesh of k-points may change the gradient by up to a quarter, or by 0.04 × 10²¹ V/m² where it is small.", "Where the asymmetry is near 1, Vzz's sign and axis say little."]}, "run_times": {"this_property": ["r²SCAN single point with electric field gradients (12 atoms, 1,000 k-points): 20 s on 16 vCPUs (Intel Xeon).", "r²SCAN single point with electric field gradients (12 atoms, 450 k-points): 58 s on 4 vCPUs (Intel Xeon).", "r²SCAN single point (12 atoms, 450 k-points): 54 s on 4 vCPUs (Intel Xeon).", "Together these used 13 vCPU-minutes."]}}